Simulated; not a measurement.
{"formula": "Sr2B5O9(OH)", "space_group": "P2_1/c", "property": "relaxed structure and formation energy", "method": {"name": "r²SCAN", "program": "dft", "known_error": "On oxides and halides in our tests, it missed measured formation enthalpies by 0.07 eV per atom and volumes by 1% on average. Its competing phases and elements may have used any of our builds. Put on one zero, their energies agreed within 0.13 meV per atom in nine of ten, but about one magnetic run in fifty ended in another state."}, "notes": ["A learned potential took the relaxation's first steps, and DFT finished it. No distortion of lower symmetry was looked for, except any that an order of spins or orbitals brings, so the crystal may be unstable against one.", "The hull is built from a list of measured and predicted phases of these elements, in the same method. Most of those were relaxed by a learned potential and then loosely by DFT, which in a few left the potential's cell as it was.", "A label such as Sr1 counts that element's sites, in the structure's order.", "Our list of phases has no other structure of this formula, so none was compared.", "The gap in r²SCAN is typically 20 to 30% too narrow, by our tests."], "structure": {"cell": {"a": 6.493, "b": 8.415, "c": 14.206, "beta": 94.39}, "sites": [["Sr", "4e", 0.0211, 0.1581, 0.1087], ["Sr", "4e", 0.4517, 0.5018, 0.2262], ["H", "4e", 0.0863, 0.5135, 0.0634], ["B", "4e", 0.0342, 0.659, 0.6849], ["B", "4e", 0.0732, 0.0548, 0.3202], ["B", "4e", 0.3061, 0.2242, 0.8931], ["B", "4e", 0.3138, 0.6844, 0.5658], ["B", "4e", 0.4595, 0.2042, 0.0623], ["O", "4e", 0.0601, 0.6822, 0.2211], ["O", "4e", 0.0629, 0.045, 0.6198], ["O", "4e", 0.1192, 0.6474, 0.5854], ["O", "4e", 0.1459, 0.5445, 0.7447], ["O", "4e", 0.1823, 0.113, 0.8344], ["O", "4e", 0.2538, 0.1119, 0.3758], ["O", "4e", 0.298, 0.1852, 0.9947], ["O", "4e", 0.3409, 0.7083, 0.4706], ["O", "4e", 0.4303, 0.2132, 0.1537], ["O", "4e", 0.473, 0.7005, 0.6326]], "relaxed_in": "r²SCAN", "before_relaxation": {"source": "a measured one from the Crystallography Open Database", "space_group": "P2_1/c", "cell": {"a": 6.497, "b": 8.418, "c": 14.177, "beta": 94.35}, "sites": [["Sr", "4e", 0.0191, 0.1579, 0.1088], ["Sr", "4e", 0.4502, 0.5012, 0.2257], ["H", "4e", 0.0936, 0.5062, 0.0653], ["B", "4e", 0.0359, 0.6602, 0.6855], ["B", "4e", 0.0737, 0.0538, 0.3213], ["B", "4e", 0.3049, 0.2235, 0.8929], ["B", "4e", 0.314, 0.684, 0.5658], ["B", "4e", 0.4586, 0.2035, 0.0628], ["O", "4e", 0.0613, 0.6799, 0.2206], ["O", "4e", 0.062, 0.046, 0.6179], ["O", "4e", 0.121, 0.6468, 0.5859], ["O", "4e", 0.1476, 0.547, 0.7468], ["O", "4e", 0.1803, 0.114, 0.8341], ["O", "4e", 0.2547, 0.1118, 0.3766], ["O", "4e", 0.2971, 0.1837, 0.9952], ["O", "4e", 0.3413, 0.7059, 0.4699], ["O", "4e", 0.4299, 0.2119, 0.1539], ["O", "4e", 0.4739, 0.7003, 0.6327]]}}, "values": {"formation_energy_eV_per_atom": -2.747, "energy_above_hull_meV_per_atom": 0, "cohesive_energy_eV_per_atom": 6.37, "band_gap_eV": 5.42, "gap_is_direct": false, "least_direct_gap_eV": 5.46, "density_g_per_cm3": 3.35, "volume_Å3_per_atom": 10.75, "magnetic_order": "none", "dimensions_of_bonding": 3, "is_polar": false, "nearest_neighbours_Å": {"H–O": 0.96, "B–O": 1.33, "Sr–O": 2.52}, "neighbours": {"Sr1": "9 O at 2.52 to 2.84 Å [1 more O at 3.48 Å]", "Sr2": "9 O at 2.54 to 2.96 Å", "H": "1 O at 0.96 Å, facing 1 O at 2.72 Å (O–H···O 141°)", "B1, B2 and B3": "4 O at 1.44 to 1.56 Å", "B4 and B5": "3 O at 1.33 to 1.41 Å", "O1": "2 B at 1.44 and 1.47 Å (119° apart) and 2 Sr at 2.52 and 2.96 Å", "O2": "1 H at 0.96 Å, 1 B at 1.53 Å and 2 Sr at 2.52 and 2.87 Å", "O3 and O10": "2 B (1 at 1.35 to 1.36 and 1 at 1.52 to 1.56 Å) (122 to 125° apart) and 2 Sr at 2.65 to 2.84 Å", "O4 and O5": "2 B at 1.44 to 1.47 Å (115 to 130° apart) and 2 Sr at 2.60 to 2.79 Å", "O6, O7 and O8": "2 B at 1.38 to 1.48 Å (120 to 126° apart) and 1 Sr at 2.52 to 2.65 Å", "O9": "1 B at 1.33 Å and 3 Sr (1 at 2.54, 1 at 2.64 and 1 at 2.72 Å)"}, "shortest_distances_of_other_pairs_Å": {"Sr–B": 2.88}, "lowest_mixture_of_other_formulas": [{"formula": "Sr3B6O11(OH)2", "space_group": "P-1", "share_of_atoms": 0.667, "formation_energy_eV_per_atom": -2.706, "structure_is_from": "the Materials Project"}, {"formula": "SrB4O7", "space_group": "Pmn2_1", "share_of_atoms": 0.333, "formation_energy_eV_per_atom": -2.823, "structure_is_from": "the Materials Project"}], "energy_above_that_mixture_meV_per_atom": -2}, "measured": ["Measured at an unlisted temperature: a = 6.497 Å, b = 8.418 Å, c = 14.177 Å and β = 94.35° (McMillen et al., Journal of Solid State Chemistry, 2011; COD 1563116). The relaxed volume is 0.1% larger. In the measured cell, the relaxed fractional coordinates put every atom within 0.09 Å of its measured place.", "Measured: volume 10.74 Å³/atom (293 K, diffraction)."], "notes_on_the_results": {"notes": ["Through its 9 O, Sr1 shares a face with 1 B, edges with 4 Sr and 3 B, and corners with 7 B. Through its 9 O, Sr2 shares edges with 5 Sr and 4 B, and corners with 7 B. Through its 3 to 4 O, each B shares a face with 0 to 1 Sr, edges with 0 to 3 Sr, and corners with 1 to 5 Sr and 2 to 4 B (B–O–B 115 to 130°).", "The formation energy is relative to fcc Sr (ferromagnetic in r²SCAN, unlike the real metal; the moments lower that metal by about 8 meV per Sr atom), H₂ molecules, α-rhombohedral B and O₂ molecules.", "The relaxed crystal is itself among the listed phases, one from the Materials Project, and the Materials Project or the COD lists a sample in its space group.", "No moments survive from a start with parallel spins.", "The band gap is indirect, from the zone-boundary point k = (0.5, 0, 0) to Γ. The least direct gap lies at Γ. Here k is in the reciprocal axes of the conventional cell."]}, "run_times": {"relaxation_and_ground_state": ["The learned potential PET-MAD, first guess at the structure, which DFT may not use (72 atoms): 46 s on 4 vCPUs (AMD EPYC).", "r²SCAN single point, 2 runs (72 atoms): 16 s (12 k-points, spin-polarised) and 24 s (48 k-points) on 16 vCPUs (AMD EPYC).", "r²SCAN relaxation (72 atoms, 12 k-points, 6 steps): 20 s on 16 vCPUs (AMD EPYC).", "r²SCAN single point with band energies, 2 runs (72 atoms, 12 k-points): 19 s (bands at 21 k-points) and 40 s (bands at 62 k-points) on 16 vCPUs (AMD EPYC).", "Together these used 35 vCPU-minutes."]}}